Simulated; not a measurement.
{"formula": "La4N2Te2S", "space_group": "C2/m", "property": "large polarons", "method": {"name": "r²SCAN+rVV10, by Fröhlich's model and Feynman's solution of it, from the band masses, the Born charges and the vibrations at Γ, with the response to a field in r²SCAN", "program": "dft", "known_error": "In our tests on six simple semiconductors and halides, the electrons' coupling lay within 20% of the value that follows from measurements in five (listed by Devreese, arXiv:cond-mat/0004497) and was half of it in CuCl (whose measured phonon we took from memory), and holes, edges of d or f bands and compounds of Pb, Bi or Po weren't tested."}, "notes": ["Spin–orbit coupling is left out. Where an edge is made of the levels of Te, other than s levels, it can change that carrier's mass severalfold, and the other values change with the mass.", "Masses are in electron masses, at the polar phonons' energy from each band edge, and α is the Fröhlich coupling. The model leaves out short-range forces, which can trap a carrier whatever its α.", "The remaining notes are on the crystal's structure and ground state.", "Without spin–orbit coupling, a narrow gap in r²SCAN+rVV10 of a compound of Sb, Te, Hg or Tl can be too wide as well as too narrow."], "caution": "Some of these results are doubtful; see the notes after them.", "values": {"electron_frohlich_coupling": 1.58, "electron_polaron_binding_meV": 57, "electron_polaron_mass_m_e": 1.1, "hole_frohlich_coupling": 1.48, "hole_polaron_binding_meV": 53, "hole_polaron_mass_m_e": 0.88, "mean_longitudinal_polar_phonon_meV": 35}, "structure": {"cell": {"a": 15.764, "b": 4.182, "c": 7.666, "beta": 109.65}, "sites": [["La", "4i", 0.21, 0, 0.1558], ["La", "4i", 0.4636, 0, 0.2346], ["N", "4i", 0.3281, 0, 0.0208], ["Te", "4i", 0.1319, 0, 0.5364], ["S", "2a", 0, 0, 0]], "relaxed_in": "r²SCAN+rVV10", "starting_structure": "a calculated one from the Alexandria database"}, "ground_state": {"method": "r²SCAN+rVV10", "program": "dft", "energy_above_hull_meV_per_atom": 0, "magnetic_order": "none"}, "notes_on_the_results": {"notes": ["ε∞ is 7.64 and ε₀ is 20.2, and 1/ε∞ − 1/ε₀, as a mean over directions, is 0.0811. The longitudinal polar modes that screen most lie between 13 and 68 meV. One mean stands for them only roughly.", "Electrons, at Γ: the conductivity mass is 0.77, and α uses ⟨√m⟩² = 0.89. Summed over the polar modes, α is 1.58, and with a mean phonon of 35 meV the length √(ħ/2mω) is 11.0 Å. The polaron is bound by 57.2 meV, and its mass is 1.1. With the band's anisotropy, the coupling adds to the polaron's mass, to first order, as α = 2.00 would in a round band. By direction and band, the masses run from about 0.39 to 6.0 or more, so one mass stands for them only roughly. At 0.42 Å⁻¹ from this edge the band is still within 0.05 eV of it, so these carriers' values are rough.", "Holes, at Γ: the conductivity mass is 0.61, and α uses ⟨√m⟩² = 0.77. Summed over the polar modes, α is 1.48, and with a mean phonon of 35 meV the length √(ħ/2mω) is 11.9 Å. The polaron is bound by 52.7 meV, and its mass is 0.88. With the band's anisotropy, the coupling adds to the polaron's mass, to first order, as α = 2.01 would in a round band. By direction and band, the masses run from about 0.26 to 5.2 or more, so one mass stands for them only roughly.", "Each band within 0.12 eV of an edge is calculated out to 0.4 Å⁻¹ from it, and interpolated smoothly between the calculated directions. The conductivity mass is from the carriers' mean squared speed in those bands, by Boltzmann's weights. Their kT is set to two fifths of the phonons' energy, so that a parabolic band's current would be carried at that energy.", "For the coupling and the range of masses, a band is taken as a parabola in each direction, which understates α and the polaron's mass where it flattens further out. Where it doesn't reach the phonons' energy, the parabola is fitted where it comes nearest to that, and is rough. In the coupling, a split-off band counts by its Boltzmann factor at 300 K, or is left out if it's over 0.04 eV away and flat in some direction. A polaron's mass is the conductivity mass times the factor that Feynman's whole solution gives for the ellipsoid that best fits its band.", "With so narrow a calculated gap, ε∞ and a light band's mass can be far off, and the polarons' values with them."]}, "run_times": {"this_property": ["r²SCAN+rVV10 finite-difference Γ-point phonons with their ground state (9 atoms, 96 k-points): 75 s on 16 vCPUs (AMD EPYC).", "r²SCAN DFPT permittivity and Born charges with their ground state (9 atoms, 96 k-points, further k-points of its own for the field's response): 45 s on 16 vCPUs (AMD EPYC).", "r²SCAN+rVV10 single point with band energies (9 atoms, 96 k-points, bands at 105 k-points): 12 s on 16 vCPUs (AMD EPYC).", "r²SCAN+rVV10 single point with band energies, 3 runs (9 atoms, 96 k-points): from 12 s to 13 s (both of those: bands at 11 k-points) on 4 vCPUs (AMD EPYC), summing to 38 s.", "Together these used 38 vCPU-minutes."]}}